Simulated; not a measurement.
{"formula": "Ce2ReN3", "space_group": "Immm", "property": "band gap", "method": {"name": "HSE06, without phonons or spin–orbit coupling", "program": "dft", "known_error": "In our tests HSE06 closed several narrow gaps, of up to 0.3 eV, and an optical one of 0.75 eV. A zero can also be false where the real crystal has a lower symmetry."}, "notes": ["The calculation keeps the crystal's symmetry, so it could miss a gap that needs orbitals or charges to order, or atoms to pair.", "The remaining notes are on the crystal's structure and ground state.", "r²SCAN leaves the 4f electron of trivalent Ce at the Fermi level, which can make an insulator a metal. A partly filled 4f shell has several states in r²SCAN, and a calculation can end in one that is up to 0.1 eV per atom above the lowest."], "values": {"band_gap_eV": 0.0, "band_gap_with_spin_orbit_eV": null}, "structure": {"cell": {"a": 3.452, "b": 3.83, "c": 12.772}, "sites": [["Ce", "4i", 0, 0, 0.3498], ["Re", "2a", 0, 0, 0], ["N", "2d", 0.5, 0, 0.5], ["N", "4i", 0, 0, 0.1674]], "relaxed_in": "r²SCAN", "starting_structure": "a calculated one, made by putting other elements into a structure from the Materials Project or the Crystallography Open Database and relaxing it with the learned potential PET-OMat"}, "ground_state": {"method": "r²SCAN", "program": "dft", "energy_above_hull_meV_per_atom": 0, "band_gap_eV": 0.0, "band_gap_with_spin_orbit_eV": 0.0, "magnetic_order": "none"}, "notes_on_the_results": {"notes": ["HSE06 with spin–orbit coupling wasn't run, since so plain a metal would have no gap with it either."]}, "run_times": {"this_property": ["HSE06 single point with band energies (6 atoms, 243 k-points, bands at 10 k-points): 2.0 min on 16 vCPUs (Intel Xeon).", "HSE06 single point (6 atoms, 243 k-points): 43 s on 16 vCPUs (Intel Xeon).", "Together these used 44 vCPU-minutes."]}}